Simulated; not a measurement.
{"formula": "LaBiRu2O7", "space_group": "Imma", "property": "electronic permittivity and Born charges", "method": {"name": "HSE06 perturbation theory, with the ions held, on the structure from r²SCAN, in its magnetic order", "program": "dft", "known_error": "In our tests of HSE06 on 15 magnetic insulators, beside four in which it gave no value or didn't finish, the electronic permittivity was typically 6% from the measured one, and no crystal's mean error was much over 10%, except in two compounds of Eu, whose values were 20 and 51% too high, but no tested crystal had a moment on a 4d or 5d metal."}, "notes": ["HSE06, or a U, can also open a gap in a crystal that is really a metal, and an insulator's response then doesn't apply to it.", "The indices and the reflectance, at normal incidence, hold well below the gap and above the vibrations, and the polarisability is by Clausius and Mossotti's relation. A single permittivity is a mean over directions, and the single index and the reflectance follow from the mean electronic permittivity. The principal indices are listed lowest first, and the birefringence is their spread.", "Tensors have x along a and y in the plane of a and b, and a Born tensor is that of the atom at its site's listed position, with a row for each direction of the field. An element's sites are numbered in the structure's order.", "The remaining notes are on the crystal's structure and ground state.", "Without a U, r²SCAN can turn an insulating oxide or halide with moments into a metal.", "The magnetic orders were compared without spin–orbit coupling, which is strong on Ru, and can change which is lowest.", "r²SCAN can give a metal moments that are too large, or that the real one lacks, and can choose the wrong order."], "caution": "Some of these results are doubtful; see the notes after them.", "values": {"electronic_permittivity": 7.88, "refractive_index": 2.81, "principal_refractive_indices": [2.704, 2.793, 2.922], "birefringence": 0.218, "reflectance_below_the_gap": 0.225, "electronic_polarisability_Å3_per_formula_unit": 23.4, "electronic_permittivity_tensor": [[7.31, 0, 0], [0, 8.54, 0], [0, 0, 7.8]], "born_charges_e": [{"site": "La", "mean": 4.18, "tensor": [[3.81, 0, 0], [0, 4.27, 0.24], [0, 0.47, 4.47]]}, {"site": "Bi", "mean": 5.05, "tensor": [[5.56, 0, 0.34], [0, 4.95, 0], [0.13, 0, 4.63]]}, {"site": "Ru1", "mean": 5.34, "tensor": [[5.71, 0, 0], [0, 4.67, -1.33], [0, -0.81, 5.65]]}, {"site": "Ru2", "mean": 5.35, "tensor": [[4.79, 0, -0.82], [0, 6.61, 0], [-0.62, 0, 4.65]]}, {"site": "O1", "mean": -3.06, "tensor": [[-3.67, 0, 0], [0, -2.5, 0], [0, 0, -3.0]]}, {"site": "O2", "mean": -2.88, "tensor": [[-2.4, 0, 0], [0, -4.34, 0], [0, 0, -1.9]]}, {"site": "O3", "mean": -2.71, "tensor": [[-4.34, 0, 0], [0, -1.83, 0], [0, 0, -1.96]]}, {"site": "O4", "mean": -2.82, "tensor": [[-2.36, -0.52, -1.07], [-0.59, -2.96, -0.6], [-0.96, -0.79, -3.14]]}]}, "structure": {"cell": {"a": 7.311, "b": 7.422, "c": 10.391}, "sites": [["La", "4a", 0, 0, 0], ["Bi", "4c", 0.25, 0.25, 0.25], ["Ru", "4b", 0, 0, 0.5], ["Ru", "4d", 0.25, 0.25, 0.75], ["O", "4e", 0, 0.25, 0.127], ["O", "4e", 0, 0.25, 0.4245], ["O", "4e", 0, 0.25, 0.832], ["O", "16j", 0.1985, 0.0457, 0.6278]], "relaxed_in": "r²SCAN", "starting_structure": "a guess, made by putting other elements into another crystal's structure, and relaxing or resizing it with learned potentials"}, "ground_state": {"method": "r²SCAN", "program": "dft", "energy_above_hull_meV_per_atom": 15, "magnetic_order": "ferrimagnetic", "kind_of_order_is_decided_in_this_method": false}, "notes_on_the_results": {"notes": ["The crystal has no gap in r²SCAN, and a separate run found one of 0.79 eV in HSE06. Spin–orbit coupling, which is left out, may narrow or close this gap. In our tests on 266 insulators with bismuth, it took 0.45 eV off the gap in the median, and up to 1.7.", "Where the gap without exact exchange is narrow or closed, as it is here, HSE06's electronic permittivity can be far off. In our test on PbS, as HSE06 relaxed it, it was 24% too low.", "The structure's stability wasn't tested in HSE06. In PBEsol+U a vibration at Γ is imaginary, at 42i cm⁻¹."]}, "run_times": {"this_property": ["HSE06 single point (22 atoms, 3×3×3 k-mesh, spin-polarised): 48 s on 16 vCPUs (AMD EPYC).", "HSE06 DFPT permittivity and Born charges with their ground state (22 atoms, 3×3×3 k-mesh, further k-points of its own for the field's response, spin-polarised): 27 min on 32 vCPUs (Intel Xeon).", "Together these used 15 vCPU-hours."]}}